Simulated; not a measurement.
{"formula": "La8YMg2", "space_group": "C2/m", "property": "magnetic moments under pressure", "method": {"name": "r²SCAN, from cells of slightly less and more volume with the shape and atoms relaxed, at 0 K", "program": "dft", "known_error": "In our tests of r²SCAN on three strongly magnetic metals, the net moment's fall with pressure was within 12% of the measured one in two of them, but three times too small in YFe₂, and in 29 crystals whose d ln m/d ln V was 1 or more, another meta-GGA found no magnetic order in half, and typically differed by a factor of two in the rest."}, "notes": ["The remaining notes are on the crystal's structure and ground state.", "r²SCAN can give a metal moments that are too large, or that the real one lacks, and can choose the wrong order."], "values": {"log_moment_slope_with_log_volume": 2.02, "hydrostatic_bulk_modulus_GPa": 26.7}, "structure": {"cell": {"a": 17.481, "b": 5.628, "c": 8.864, "beta": 115.52}, "sites": [["La", "4i", 0.1023, 0, 0.4678], ["La", "4i", 0.1904, 0, 0.9596], ["La", "4i", 0.3534, 0, 0.8], ["La", "4i", 0.445, 0, 0.2602], ["Y", "2a", 0, 0, 0], ["Mg", "4i", 0.2745, 0, 0.3746]], "relaxed_in": "r²SCAN", "starting_structure": "a calculated one from the Alexandria database"}, "ground_state": {"method": "r²SCAN", "program": "dft", "energy_above_hull_meV_per_atom": 51, "magnetic_order": "antiferromagnetic"}, "notes_on_the_results": {"notes": ["With 2% less and more volume (steps of 0.02 in ln V), and the shape and atoms relaxed, in the same magnetic order, the pressure changes by +0.54 and −0.53 GPa, which is a bulk modulus of 26.7 GPa. Each 1% of volume changes a by 0.29%, b by 0.38% and c by 0.39%, and the angles too.", "The integral of the spin density's size, which is 0.43 μB per atom, changes by −4.43% when squeezed and by +3.64% when stretched, so d ln m/d ln V is 2.02."]}, "run_times": {"this_property": ["r²SCAN relaxation in a fixed cell, 9 runs (22 atoms, 120 k-points, spin-polarised): from 2.3 min to 8.3 min (both of those: 3 steps) on 16 vCPUs, summing to 43 min."]}}